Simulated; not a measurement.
{"formula": "Ba8PtN2", "space_group": "C2/m", "property": "electric field gradients and quadrupole couplings", "method": {"name": "r²SCAN+rVV10", "program": "dft", "known_error": "In our tests on 74 crystals, none a known magnet or with a U, 83 quadrupole couplings lay typically 10% from the measured ones, but small ones can be far off, and in four salts with nearly degenerate d orbitals Fe's Mössbauer splittings were mostly 1.6 to 3 times too large."}, "notes": ["Spin–orbit coupling is left out, which can move the gradients at and beside Pt. In our tests it moved some heavy elements' by next to nothing, and Bi's in Bi₂Se₃ by over half.", "The gradients are those of the magnetic state, whose order, uneven filling of the orbitals or slight distortion can give a site a gradient or an asymmetry that the structure's symmetry forbids.", "The remaining notes are on the crystal's structure and ground state.", "r²SCAN+rVV10 can give a metal moments that are too large, or that the real one lacks, and can choose the wrong order."], "caution": "Some of these results are doubtful; see the notes after them.", "structure": {"cell": {"a": 14.358, "b": 10.543, "c": 7.283, "beta": 89.65}, "sites": [["Ba", "4i", 0.1721, 0, 0.2885], ["Ba", "4i", 0.3608, 0, 0.7278], ["Ba", "8j", 0.1131, 0.1867, 0.7613], ["Pt", "2a", 0, 0, 0], ["N", "4i", 0.199, 0, 0.6275]], "relaxed_in": "r²SCAN+rVV10", "starting_structure": "a calculated one from the Alexandria database"}, "values": {"sites": null}, "ground_state": {"method": "r²SCAN+rVV10", "program": "dft", "energy_above_hull_meV_per_atom": 60, "magnetic_order": "ferromagnetic", "kind_of_order_is_decided_in_this_method": false}, "notes_on_the_results": {"notes": ["The gradients are for atoms at rest. Vzz is the tensor's principal value of largest size, in 10²¹ V/m², and η its asymmetry. C_Q is the size of eQVzz/h, for ¹⁴N, which has spin 1 and Q = +20.44 mb (Stone, IAEA, INDC(NDS)-0833, 2021). A site's number counts its element's sites in the structure's order. None is given as a value, since a gradient at N didn't settle.", "The gradient at N didn't settle, since its Vzz of about −0.59 changes by 0.16 on a coarser mesh of k-points.", "Vzz at other sites: Ba1 −20.5, Ba2 −16.0, Ba3 −13.6, Pt −10.3 (with η = 0.94, so of unsure sign). Vzz at Pt is unsure, since it's what is left of large parts that cancel, on which our codes have disagreed.", "At another element's site that isn't called unsure, a coarser mesh of k-points may change the gradient by up to a quarter, or by 0.04 × 10²¹ V/m² where it is small.", "The remaining notes are on the crystal's structure and ground state.", "The magnetic order is undecided, since no order with opposed spins was tried."]}, "run_times": {"this_property": ["r²SCAN+rVV10 single point with electric field gradients, 2 runs (11 atoms, spin-polarised): 7.5 min (360 k-points) and 13 min (180 k-points) on 16 vCPUs (AMD EPYC)."]}}